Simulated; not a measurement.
{"formula": "Ra2PtAmO6", "space_group": "Fm-3m", "property": "relaxed structure and formation energy", "method": {"name": "r²SCAN", "program": "dft", "known_error": "On compounds of Pa to Cm in our tests, with or without rVV10, it missed over 50 measured formation enthalpies by 0.07 to 0.08 eV per atom and 147 volumes by 2.2% on average."}, "notes": ["DFT took every step of the relaxation. No distortion of lower symmetry was looked for, except any that an order of spins or orbitals brings, so the crystal may be unstable against one.", "In our tests the cohesive energies of 22 transition metals missed by 0.4 eV per atom on average, and a compound carries its elements' errors in proportion.", "In our tests the cohesive energies of Th to Cm missed by up to 1 eV per atom.", "The density takes Am's mass number as 243.", "A partly filled 5f shell has several states in r²SCAN, and a calculation can end in one that is up to 0.1 eV per atom above the lowest, with another gap and another ranking of the magnetic orders. In our tests against measurement, r²SCAN bound trivalent americium too weakly, by about 0.8 eV for each Am atom, and tetravalent by 0.4. So it can make americium divalent where it really isn't.", "The moments on americium are the spins alone, without the orbital moment. In trivalent americium, the usual kind, the orbital moment cancels the spin, so americium may really have no moment.", "Radium and americium have no stable isotopes, so this crystal is radioactive.", "The calculation leaves out spin–orbit coupling, which may narrow its gap.", "r²SCAN can choose the wrong magnetic order, or give one to a crystal that really has none."], "values": {"formation_energy_eV_per_atom": -2.352, "cohesive_energy_eV_per_atom": 5.15, "band_gap_eV": 0.28, "gap_is_direct": false, "least_direct_gap_eV": 0.3, "density_g_per_cm3": 10.72, "volume_Å3_per_atom": 15.28, "magnetic_order": "ferromagnetic", "kind_of_order_is_decided_in_this_method": true, "net_moment_μB_per_formula_unit": 5.0, "dimensions_of_bonding": 3, "is_polar": false, "nearest_neighbours_Å": {"Pt–O": 2.04, "Am–O": 2.21, "Ra–O": 3.0}, "neighbours": {"Ra": "12 O at 3.00 Å [RaO₁₂ cuboctahedron]", "Pt": "6 O at 2.04 Å [PtO₆ octahedron]", "Am": "6 O at 2.21 Å [AmO₆ octahedron]", "O": "1 Pt at 2.04 Å, 1 Am at 2.21 Å and 4 Ra at 3.00 Å"}, "shortest_distances_of_other_pairs_Å": {"Ra–Pt": 3.67, "Ra–Am": 3.67}}, "structure": {"cell": {"a": 8.486}, "sites": [["Ra", "8c", 0.25, 0.25, 0.25], ["Pt", "4a", 0, 0, 0], ["Am", "4b", 0.5, 0.5, 0.5], ["O", "24e", 0.2401, 0, 0]], "relaxed_in": "r²SCAN", "before_relaxation": {"source": "a guess, made by putting other elements into another crystal's structure, with its cell estimated from like compounds, by learned potentials and a fit to DFT's volumes", "space_group": "Fm-3m", "cell": {"a": 8.538}, "sites": [["Ra", "8c", 0.25, 0.25, 0.25], ["Pt", "4a", 0, 0, 0], ["Am", "4b", 0.5, 0.5, 0.5], ["O", "24e", 0.2339, 0, 0]]}}, "notes_on_the_results": {"notes": ["Through its 12 O, Ra shares faces with 6 Ra, 4 Pt and 4 Am, and corners with 12 Ra. Through its 6 O, Pt shares faces with 8 Ra, and corners with 6 Am. Through its 6 O, Am shares faces with 8 Ra, and corners with 6 Pt.", "The formation energy is relative to bcc Ra, fcc Pt, distorted double hcp Am (antiferromagnetic in r²SCAN, unlike the real metal) and O₂ molecules.", "No energy above the hull was calculated in this method.", "An order of the f orbitals shifts atoms by up to 0.02 Å, which is averaged out in the structure that is given. Before that averaging, Am has 6 O (2 at 2.19, 2 at 2.20 and 2 at 2.22 Å).", "Both edges of the gap belong to the majority spin. Its gap is called direct or indirect in the zone of the calculated cell, which is twice as large as the crystal's primitive cell and folds its bands. r²SCAN puts the filled 5f levels of americium too high and the empty ones too low, so the real gap may be much wider than r²SCAN's, as it was by 1.5 to 2 eV in our tests of three dioxides.", "The f electrons can settle in several states here, and a plain start needn't reach the lowest. So after a first relaxation and search of the magnetic orders, the DFT code searched for it, on coarse settings and with no symmetry imposed. The r²SCAN structure and order were then found again, starting from that search's orbitals, which have less symmetry than the structure that is given, as the final ones may. A lower state may still exist, as in a larger cell. Each search of the orbitals was also tried with a negligible U, of 10⁻⁶ eV, which can change where it ends. The crystal isn't compared with competing phases, since their orbitals weren't searched in that way. The ground state wasn't run with spin–orbit coupling."]}, "run_times": {"relaxation_and_ground_state": ["r²SCAN single point, 32 runs (spin-polarised): from 15 s (10 atoms, 5×5×5 k-mesh, light settings) to 72 min (40 atoms, 36 k-points) on 4 vCPUs (Intel Xeon), summing to 2.9 h.", "r²SCAN single point, 4 runs (spin-polarised): from 57 s (20 atoms, 64 k-points, light settings) to 9.3 min (80 atoms, 16 k-points, light settings) on 16 vCPUs (Intel Xeon), summing to 17 min.", "r²SCAN relaxation, 8 runs (spin-polarised): from 37 s (10 atoms, 8×8×8 k-mesh, 2 steps) to 14 min (40 atoms, 72 k-points, 4 steps) on 16 vCPUs, summing to 25 min.", "r²SCAN relaxation (20 atoms, 64 k-points, spin-polarised, 10 steps): 17 min on 4 vCPUs (Intel Xeon).", "r²SCAN search for the lowest filling of the orbitals, 6 runs (spin-polarised, light settings): from 99 s (20 atoms, 15 k-points) to 11 min (40 atoms, 8 k-points) on 4 vCPUs (Intel Xeon), summing to 28 min.", "r²SCAN single point with band energies (20 atoms, 144 k-points, bands at 151 k-points, spin-polarised): 6.1 min on 16 vCPUs (Intel Xeon).", "r²SCAN single point with band energies, 2 runs (20 atoms, 144 k-points, spin-polarised): 6.2 min (bands at 59 k-points) and 7.7 min (bands at 55 k-points) on 4 vCPUs (Intel Xeon).", "Together these used 28 vCPU-hours."]}}